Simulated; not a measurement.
{"formula": "Ta2Mn3Sn", "space_group": "P6_3/mmc", "property": "Mössbauer parameters", "of": {"nucleus": "119Sn"}, "method": {"name": "r²SCAN", "program": "dft", "known_error": "In our tests its isomer shifts missed 27 measured ones by 0.12 mm/s on average, and its splittings were typically a quarter off, and too large for tin(II)."}, "notes": ["The parameters are for atoms at rest. Velocities are for the γ ray of 23.87 keV. The splitting has the sign of eQVzz, for the excited level's tabulated quadrupole moment Q of −132 mb (Stone, IAEA, INDC(NDS)-0833, 2021).", "The hyperfine field rests on the calculated magnetic order, leaves out its orbital and dipolar parts, and isn't given as a value. At Sb in Pd₂MnSb it was 15% too large (Phys. Rev. C 13, OSTI 7362589).", "The isomer shift is against CaSnO₃ or SnO₂, from the density at the nucleus by a straight line that is fitted to the measured shifts of 27 sites. How well it ranks similar crystals hasn't been tested.", "Spin–orbit coupling is left out, which can move the gradients at and beside Ta and Sn. In our tests it moved some heavy elements' by next to nothing, and Bi's in Bi₂Se₃ by over half.", "The gradients are those of the magnetic state, whose order, uneven filling of the orbitals or slight distortion can give a site a gradient or an asymmetry that the structure's symmetry forbids.", "Where the asymmetry is near 1, the signs and Vzz's axis say little.", "The remaining notes are on the crystal's structure and ground state.", "r²SCAN puts grey tin, the reference for Sn, about 0.1 eV per atom too far below white tin, the metal (against the real difference in Mehl et al., arXiv:2010.07168). So a metal's formation energy can be about 0.1 eV too high for each Sn atom, as our fit to measured intermetallics also finds, with a wide scatter. That changes its energy above the hull only where elemental Sn is a competing phase.", "A non-collinear magnetic order, of which none was calculated, may be lower.", "r²SCAN can give a metal moments that are too large, or that the real one lacks, and can choose the wrong order.", "r²SCAN's large moments on Mn made several metals' volumes over 5% too large in our tests."], "caution": "The crystal's structure or ground state is in some doubt; see the notes after the results.", "structure": {"cell": {"a": 5.099, "c": 8.445}, "sites": [["Ta", "4f", "1/3", "2/3", 0.0666], ["Mn", "6h", 0.823, 0.646, 0.25], ["Sn", "2a", 0, 0, 0]], "relaxed_in": "r²SCAN", "starting_structure": "a guess, made by putting other elements into a structure that a learned potential had relaxed, and scaling its cell"}, "values": {"sites": {"Sn": {"isomer_shift_mm_per_s": 1.37, "quadrupole_splitting_mm_per_s": 0.65, "Vzz_1e21_V_per_m2": -6.91, "asymmetry": 0.91, "Vzz_axis": "at 37° to its shortest bond (to Mn)", "contact_hyperfine_field_T": null}}}, "ground_state": {"method": "r²SCAN", "program": "dft", "energy_above_hull_meV_per_atom": 56, "magnetic_order": "antiferromagnetic"}, "notes_on_the_results": {"notes": ["At Sn the calculation gives a contact hyperfine field of size 2.8 T.", "By Löwdin's projections, Sn's valence shell holds 1.33 s and 3.39 p electrons, of which the p orbital along the axis of Vzz holds 1.17 electrons, and the two across it 1.11 each on average. These counts move charge from anions to cations, so they compare only between sites with like neighbours, and to about 0.03 electron. In our tests an imbalance of under 0.2 electron followed the gradient poorly. In a few test crystals an s electron was worth about +3.6 mm/s of shift, and a p electron −0.4.", "The remaining notes are on the crystal's structure and ground state.", "In its magnetic order, a distortion strains the crystal by up to 0.7% and shifts atoms by up to 0.08 Å, which is averaged out in the structure that is given."]}, "run_times": {"this_property": ["r²SCAN single point with electric field gradients, 2 runs (24 atoms, spin-polarised): 41 s (224 k-points) and 4.5 min (540 k-points) on 16 vCPUs.", "r²SCAN single point (24 atoms, 224 k-points, spin-polarised): 72 s on 16 vCPUs (AMD EPYC).", "Together these used 1.7 vCPU-hours."]}}